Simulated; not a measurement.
{"formula": "ZnSeF", "space_group": "C2", "property": "lattice thermal conductivity", "of": {"temperature_K": 300}, "method": {"name": "the phonons' Boltzmann equation with three-phonon, four-phonon and isotope scattering, and wave-like tunnelling between branches, on forces from r²SCAN", "program": "The DFT code, phono3py 4.13 and FourPhonon 1.3, with our own scripts for the force constants", "known_error": "In our test of r²SCAN near 300 K on 7 crystals with such strongly damped phonons, it was typically a factor of 1.4 from the measured value, and mostly too low."}, "notes": ["The crystal is taken as perfectly ordered, and any mixing of its elements on one kind of site, as in a solid solution, would usually lower the conductivity, and greatly if their masses differ widely.", "The conductivity is a mean over directions, for the perfect lattice as it is at 0 K, whether or not that survives to this temperature.", "The force constants were fitted to the forces in 244 randomly displaced supercells, with Born charges found by perturbation theory with r²SCAN.", "The strongest bonds set the cubic forces' share, which says little of a loosely held atom.", "The carriers' medians are weighted by the heat that each mode carries, and that of the free path needn't be the product of the other two. These medians follow whichever modes still carry the heat, so more scattering can raise them.", "The carriers' speed along a direction is only its part that way, and the figures that name no direction are of the mean.", "Branches are counted from the lowest at each wavevector.", "The phonons' mesh has 2,178 wavevectors, and a listed mode's share of the heat is that of all its equivalent wavevectors together. The modes nearest Γ also stand for the longer waves that the mesh misses, so their shares, and those of the lowest frequencies, depend on the mesh. The four-phonon rates are sampled at random, so the lifetime and share of a mode that is scattered mostly that way can be far off.", "Tunnelling between branches is in the conductivity, and is left out of the shares of the heat and of the medians.", "An element's sites are numbered in the order in which the structure lists them.", "Wavevectors q are in the reciprocal axes of the conventional cell.", "The remaining notes are on the crystal's structure and ground state.", "The gap in r²SCAN is typically 20 to 30% too narrow, by our tests."], "caution": "Some of these results are doubtful; see the notes after them.", "structure": {"cell": {"a": 8.45, "b": 6.36, "c": 5.956, "beta": 127.99}, "sites": [["Zn", "4c", 0.1335, 0, 0.3747], ["Se", "4c", 0.0276, 0.6367, 0.3248], ["F", "2a", 0, 0.1161, 0], ["F", "2b", 0, 0.1477, 0.5]], "relaxed_in": "r²SCAN", "starting_structure": "a calculated one from the Alexandria database"}, "values": {"conductivity_W_per_m_K": 2.2, "conductivity_by_axis_W_per_m_K": {"a": 3.2, "b": 1.7, "c": 2.5}, "principal_conductivities_W_per_m_K": [1.4, 1.7, 3.3], "isotopically_pure_conductivity_W_per_m_K": 2.2, "conductivity_in_100_nm_grains_W_per_m_K": 1.5, "conductivity_by_axis_within_one_100_nm_grain_W_per_m_K": {"a": 2.2, "b": 1.2, "c": 1.8}, "frequency_below_which_heat_is_carried_in_100_nm_grains_cm-1": {"50%": 37, "90%": 87}, "percent_of_heat_by_the_lowest_three_branches_in_100_nm_grains": 84, "lattice_thermal_diffusivity_mm2_per_s": 1.2, "isochoric_heat_capacity_MJ_per_m3_K": 1.79, "heat_carriers": {"median_free_path_nm": 27, "median_speed_km_per_s": 1.8, "median_lifetime_ps": 13, "percent_of_heat_capacity_that_carries_half_the_heat": 1.1}, "heat_carriers_along_the_best_direction": {"median_speed_km_per_s": 1.6, "median_lifetime_ps": 14, "percent_of_heat_capacity_that_carries_half_the_heat": 0.61}, "heat_carriers_along_the_worst_direction": {"median_speed_km_per_s": 1.2, "median_lifetime_ps": 10, "percent_of_heat_capacity_that_carries_half_the_heat": 0.8}, "frequency_below_which_heat_is_carried_cm-1": {"50%": 31, "90%": 72}, "percent_of_heat_by_frequency_cm-1": {"0 to 20": 28, "20 to 40": 39, "40 to 60": 19, "60 to 80": 6, "80 to 100": 3, "100 to 120": 2, "over 120": 3}, "percent_of_heat_by_branch": {"1": 22, "2": 32, "3": 35, "4": 3, "5": 2, "6": 3, "7 to 18": 4}, "modes_that_carry_the_most_heat": [{"branch": 3, "at": "q = (1/9, 0, −1/11)", "equivalent_wavevectors": 2, "frequency_cm-1": 19, "speed_km_per_s": 3.8, "lifetime_ps": 73, "percent_of_heat": 2.9}, {"branch": 3, "at": "q = (1/9, 0, 0)", "equivalent_wavevectors": 2, "frequency_cm-1": 17, "speed_km_per_s": 3.7, "lifetime_ps": 70, "percent_of_heat": 2.7}, {"branch": 3, "at": "q = (1/9, 1/11, −1/11)", "equivalent_wavevectors": 4, "frequency_cm-1": 24, "speed_km_per_s": 3.5, "lifetime_ps": 42, "percent_of_heat": 2.3}, {"branch": 3, "at": "q = (1/9, 1/11, 0)", "equivalent_wavevectors": 4, "frequency_cm-1": 21, "speed_km_per_s": 3.4, "lifetime_ps": 41, "percent_of_heat": 2.2}, {"branch": 2, "at": "q = (0, 1/11, 0)", "equivalent_wavevectors": 2, "frequency_cm-1": 9, "speed_km_per_s": 1.8, "lifetime_ps": 180, "percent_of_heat": 1.5}, {"branch": 3, "at": "q = (0, 1/11, 0)", "equivalent_wavevectors": 2, "frequency_cm-1": 14, "speed_km_per_s": 2.9, "lifetime_ps": 58, "percent_of_heat": 1.2}, {"branch": 2, "at": "q = (1/9, 1/11, 0)", "equivalent_wavevectors": 4, "frequency_cm-1": 14, "speed_km_per_s": 2.1, "lifetime_ps": 55, "percent_of_heat": 1.1}, {"branch": 2, "at": "q = (1/9, 0, −1/11)", "equivalent_wavevectors": 2, "frequency_cm-1": 10, "speed_km_per_s": 1.9, "lifetime_ps": 110, "percent_of_heat": 1.0}], "heat_capacity_weighted_anharmonic_linewidth_percent_of_frequency": 4.1, "that_linewidth_without_four_phonon_scattering_percent": 2.1, "cubic_forces_at_classical_thermal_displacements_percent_of_harmonic": 25, "four_phonon_percent_of_heat_carrying_phonons_scattering": 33, "tunnelling_percent_of_conductivity": 5}, "ground_state": {"method": "r²SCAN", "program": "dft", "energy_above_hull_meV_per_atom": 117, "magnetic_order": "none"}, "notes_on_the_results": {"notes": ["The direction of the lowest principal value lies 10° from the normal to a and b.", "The conductivity would be 58% higher without four-phonon scattering, and 1% lower in the relaxation-time approximation.", "Our own correction for the longest sound waves, which phono3py's mesh samples poorly, gives 10% of the conductivity.", "The grains' walls are taken to scatter every phonon. The conductivity in grains includes 0.10 W/(m K) of tunnelling, which was calculated again with the walls' scattering added to the modes' widths. The values by axis within one grain include tunnelling.", "Tunnelling isn't calculated again for the mean values without four-phonon scattering and with one isotope of each element, but is held at 0.10 W/(m K).", "By the fitted force constants, the lowest optical mode at Γ is 67 cm⁻¹, with 73% of its kinetic energy on F (42% on F2 and 31% on F1) and 22% on Se; and the lowest mode of the waves that double the cell, at q = (0, 0, 1/2), is 19 cm⁻¹, moving the atoms mostly along a, with 55% of its kinetic energy on Se and 35% on Zn. Under 40 cm⁻¹ the fit can be off by tens of cm⁻¹, and can hide a weak instability. A mode can be low because its atoms are heavy, so these shares needn't show which atom is held most loosely.", "At 300 K its phonons are strongly damped. Heat then also shifts their frequencies, which is left out, and can change the value by a third or more.", "A separate calculation of its harmonic spectrum, by frozen waves, found no imaginary mode at its own wavevectors."]}, "run_times": {"this_property": ["Drawing of randomly displaced supercells: 1 s on 4 vCPUs (AMD EPYC).", "r²SCAN single point, 246 runs: from 12 s (18 atoms, 12 k-points) to 46 s (30 atoms, 12 k-points) on 4 vCPUs (Intel Xeon), summing to 1.7 h.", "r²SCAN single point, 2 runs (30 atoms, 24 k-points): 20 to 23 s each on 16 vCPUs (Intel Xeon).", "r²SCAN DFPT permittivity and Born charges with their ground state (6 atoms, 5×5×5 k-mesh, further k-points of its own for the field's response): 31 s on 16 vCPUs (Intel Xeon).", "phono3py and FourPhonon, phonon Boltzmann transport with three-phonon scattering and randomly sampled four-phonon processes, after a fit of force constants to given forces (6 atoms, 2,178 three-phonon q-points): 5.5 min on 16 vCPUs (Intel Xeon).", "Together these used 8.7 vCPU-hours."]}}